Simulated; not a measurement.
{"film": "amorphous In–Ga–Zn oxide (In:Ga:Zn = 1:4:1)", "defect": "an oxygen vacancy", "method": "Plane-wave PAW DFT in VASP 6.6.1, with the potentials In_d, Ga_d_GW, Zn, O and H, at 450 eV, in a periodic amorphous cell of about 72 metal atoms, made self-consistent at the one k-point (¼, ¼, ¼). Each run begins with a rough one in PBEsol, which in a charged cell gives a BRMIX warning, as it starts from neutral atoms. Every run is a single point at a structure that r²SCAN relaxed in our DFT code, in a cell that a learned potential had quenched. A defect's structure is a minimum from a search about one site. It needn't be the lowest there, nor its charge the stable one. The cell has one defect for about 100 O, and a uniform background cancels any charge. Its O are matched to the perfect film's by the least movement, which also names any vacant site, and a distance from the defect is from the nearest of that site and its H. r²SCAN and LAK are meta-GGAs, and HSE06 is a screened hybrid. A shift is a core electron's binding energy, as XPS sees it, less its element's mean in the perfect cell. An initial-state shift has no hole, and is that of the depth of r²SCAN's 1s level, for the metals too. A shift with the hole comes from the cost in total energy of taking an electron from one atom's O 1s, In 3d, Ga 2p or Zn 2p shell and out of the cell, while the valence electrons relax, without spin, and the atoms and the other core electrons are held. That cost less the 1s level's depth is set against its mean over eight O, or two atoms of that metal, drawn at random from the perfect cell, and the difference is added to the initial-state shift. A defect's cell is aligned with the perfect one on the levels of the half of the atoms that lie furthest from the defect. The atoms described are any hydroxyl's O, the nearest metal to any H on metal and, where electrons are trapped, the nearby metal or pair of metals whose spheres gain most s electrons in r²SCAN. Beside an H, those must also match the metals that hold the electrons in our DFT code. If that leaves no O or no metal, the most changed one is added, which is that within 4 Å whose 1s level the defect moves most, up or down. In, Ga and Zn count as bonded to O within 2.65, 2.35 and 2.5 Å, and to H within 2.45, 2.2 and 2.25, and H to O within 1.3.", "film's_making": "The film is modelled by 8 cubic, periodic and stoichiometric cells of 174 atoms, with no surface and no hydrogen of their own. A learned potential cooled each from a melt, at 10 K/ps from 1,900 to 700 K, at no pressure. r²SCAN relaxed the cells to zero pressure, though a cube keeps a shear stress of about 1 GPa, and aged them: it put a vacancy (neutral, and +2) or a proton at each O, or a hydride beside each metal atom, relaxed, undid that and relaxed again, and kept any form that was over 0.04 eV lower with no O–O or metal–metal bond. A wider search can still find lower ones. A sputtered or ALD film isn't made so, and its structure may differ.", "known_errors": "An initial-state shift can have the wrong sign beside a defect: in our first 450 or so defects, r²SCAN's hole added 0.4 to 1.0 eV at a hydroxyl, and took 0.3 to 1.0 eV from a metal with trapped electrons, 0.2 ± 0.1 from a hydride's metal and 0.1 ± 0.2 from an O beside a vacancy. Beside a charged defect that was alone, with no free carriers, the shifts would be roughly 0.2 eV higher for each positive charge and lower for each negative one, which can be 100% of them, and that isn't added. The few drawn atoms leave the zero of the shifts with a hole unsure by about 0.04 eV, or 8% of a shift of 0.5 eV. In five defects' cells, a cutoff of 600 eV or four k-points moved r²SCAN's shifts by at most 0.01 eV, or 2% of their mean size. Between gases, such shifts were within about 5% of those of PySCF with all electrons, though each metal had only two or three gases. No larger cell was tried, and no second code has repeated a film.", "lab_check": "Against hydroxyls' measured O 1s shifts in eight crystalline hydroxides and oxyhydroxides, r²SCAN's were 14% (0.16 eV) off on average, mostly too small, which passes our bar of 25%. LAK's and HSE06's were 12% off. In amorphous InGaZnO₄, ZnGa₂O₄ and ZnAl₂O₄, seven separations of O 1s from a metal's line, less the same in that metal's own oxide, were 92% (0.23 eV) off in r²SCAN, which misses that bar, though the sources themselves scatter by 0.1 to 0.3 eV. The shifts of metal–metal bonds in GaSe and InSe had the right sign and were 33% too small, but are too few for a test. No shift at a vacancy or a hydride was checked.", "series": "XPS shifts: oxygen vacancies in amorphous In–Ga–Zn oxide (In:Ga:Zn = 1:4:1)", "cell": {"name": "cell 8, site 82, from a later search", "atoms_with_no_defect": "In12 Ga48 Zn12 O102", "side_Å": 12.8, "film's_density_g/cm³": 5.53}, "charge": "+2", "metals_about_the_vacant_site_in_the_perfect_film": "Ga3", "atoms_within_4_Å_of_the_defect_or_described_below,_by_their_numbers_in_this_cell,_xyz_in_Å": "the vacant site: 0.00 0.00 0.00; O 87: 1.56 0.66 -0.52; Ga 16: 1.28 -0.51 -1.94; Ga 59: 2.51 0.83 1.04; O 92: -0.45 -2.38 1.50; O 83: -2.03 -0.34 -2.01; O 127: -0.69 0.07 2.81; O 120: 2.00 -1.98 -0.80; O 152: 0.34 1.19 -2.65; O 132: -1.32 2.28 1.29; Ga 33: -2.19 0.51 1.88; Ga 42: 1.73 2.36 -1.24; O 167: 2.33 -0.75 2.06; Ga 40: -1.49 1.21 -2.73; Ga 35: 1.35 -2.27 2.09; O 135: -3.37 0.35 0.47; O 107: 0.50 -1.96 -2.89; O 104: 1.76 1.94 2.38; Ga 47: -0.99 3.42 -0.14; Ga 26: -3.39 -1.06 -0.73; O 161: 0.76 3.69 -0.40; Ga 49: 0.38 1.41 3.49; O 166: -1.79 2.89 -1.76; O 105: -2.51 -2.72 -1.08; Ga 37: -1.16 -1.84 3.33; In 2: -1.56 -2.28 -2.88", "about_this_form": ["The film doesn't go back once this defect is undone, so its changes include a lasting rearrangement."], "atoms": [{"line": "O 1s of atom 166", "is": "the most changed O within 4 Å", "neighbours_(and_how_many_O_each_metal_has)": "Ga at 1.89 Å (4 O), Ga at 1.96 Å (4 O), Ga at 1.98 Å (4 O), Zn at 2.19 Å (4 O)", "from_the_defect_Å": 3.83, "in_the_perfect_film": "Ga at 1.84 Å (4 O), Ga at 1.89 Å (4 O), Ga at 1.90 Å (4 O)", "moved_from_there_Å": 0.23, "initial-state_shift_in_r²SCAN_eV": 1.32, "of_which_the_change_from_the_perfect_film_eV": 0.7, "shift_with_the_hole_eV": {"r²SCAN": 1.24, "LAK": 1.26, "HSE06": 1.3}}, {"line": "Ga 2p of atom 40", "is": "the most changed metal within 4 Å", "neighbours": "O at 1.80, 1.83, 1.88 and 1.96 Å; nearest metal Ga at 3.09 Å", "from_the_defect_Å": 3.34, "in_the_perfect_film": "O at 1.80, 1.81, 1.89 and 1.90 Å; nearest metal Ga at 3.04 Å", "moved_from_there_Å": 0.15, "initial-state_shift_in_r²SCAN_eV": 0.26, "of_which_the_change_from_the_perfect_film_eV": 0.38, "shift_with_the_hole_eV": {"r²SCAN": 0.26, "LAK": 0.23, "HSE06": 0.29}}], "other_atoms_within_4_Å": {"columns": "the atom (and its neighbours), its distance from the defect in Å, its initial-state shift in r²SCAN, and the change in that from the perfect film, in eV", "rows": ["O 87 (Ga3) 1.77 0.37 0.28", "Ga 16 (5 O, was 6 O) 2.38 0.17 0.19", "Ga 59 (5 O, was 4 O) 2.84 -0.06 -0.06", "O 92 (Ga3) 2.85 0.10 0.01", "O 83 (InGa2) 2.87 -0.20 0.21", "O 127 (Ga3) 2.89 -0.12 0.04", "O 120 (Ga2Zn) 2.92 -0.21 0.11", "O 152 (Ga3Zn, was Ga2Zn) 2.92 0.05 0.58", "O 132 (Ga3) 2.93 0.38 -0.27", "Ga 33 (5 O, was 4 O) 2.94 0.14 0.08", "Ga 42 (5 O, was 4 O) 3.18 0.21 0.03", "O 167 (InGa2) 3.20 -0.34 -0.29", "Ga 35 (4 O) 3.37 -0.24 -0.09", "O 135 (Ga3) 3.43 -0.09 0.02", "O 107 (In2GaZn) 3.52 0.43 0.14", "O 104 (In2Ga2) 3.54 -0.03 -0.41", "Ga 47 (4 O) 3.56 0.72 0.27", "Ga 26 (5 O) 3.62 -0.32 0.13", "O 161 (InGa2) 3.78 0.39 -0.09", "Ga 49 (4 O) 3.79 -0.40 -0.26", "O 105 (InGa2) 3.86 -0.19 0.06", "Ga 37 (6 O) 3.98 0.13 0.18", "In 2 (5 O) 3.99 -0.11 0.03"]}, "initial-state_shifts_in_r²SCAN_of_the_cell's_101_O": {"mean_change_from_the_perfect_film_of_the_14_within_4_Å_eV": 0.08, "greatest_eV": {"here": 1.48, "at_the_same_sites_in_the_perfect_film": 0.79}, "number_over_+0.8_eV": {"here": 3, "at_the_same_sites_in_the_perfect_film": 0}}, "rough_addition_to_the_shifts_beside_the_defect_if_it_were_alone,_with_no_background_or_free_carriers,_as_a_point_charge_in_the_film's_calculated_static_permittivity_eV": 0.44, "mean_seconds_for_one_hole_on_16_vCPUs,_with_the_last_two_starting_from_r²SCAN's_orbitals": {"the start in PBEsol": 222, "r²SCAN": 316, "LAK": 310, "HSE06": 2282}, "run_times": ["r²SCAN ground state, with core levels and field gradients, in VASP, 2 runs (173 to 174 atoms): 600 to 799 s each on 16 vCPUs (AMD EPYC, Intel Xeon).", "single points with a core hole in r²SCAN, then LAK, then HSE06, in VASP, 2 runs (173 atoms): 3,087 to 3,177 s each on 16 vCPUs (Intel Xeon).", "LAK ground state, with core levels and field gradients, in VASP (173 atoms): 773 s on 16 vCPUs (Intel Xeon).", "HSE06 ground state, with core levels and field gradients, in VASP (173 atoms): 3,399 s on 16 vCPUs (Intel Xeon)."]}